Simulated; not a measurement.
{"formula": "Y4Ni3Pd", "space_group": "Pm", "property": "optical response and colour of a metal", "method": {"name": "r²SCAN", "program": "dft", "known_error": "In our tests on 21 metals, its reflectance near 633 nm missed the measured one by 4 percentage points in the median, but by 19 to 28 in copper, TiN and AuAl₂, and in an earlier test by 38 in VN."}, "notes": ["The spectrum is that of independent particles, without local fields or spin–orbit coupling. The free electrons' damping isn't calculated, but taken as 0.1 eV. The transitions between bands are smeared by 0.1 eV, and their lifetimes, which would smooth peaks and dips, are left out.", "A reflectance is a flat surface's at normal incidence, and the colour is that of its mirror reflection in daylight. They and ε are means over polarisations. The film is free-standing and has that mean ε, and the sunlight is AM1.5G. The sphere is far smaller than the wavelength, and a value for a range is a mean over photon energy.", "The lowest plasmon is taken as the first energy at which ε₁ rises through zero with an ε₂ under 2, or under 5 if that zero is sharp. The strongest peak of energy loss can lie far higher. Over 8 eV ε₁ often grazes zero, so the plasmon can be many eV wide, and another zero could have counted. Its energy hasn't been tested against measurement."], "values": {"unscreened_plasma_energy_of_free_electrons_eV": 3.48, "least_unscreened_plasma_energy_over_polarisations_eV": 2.72, "polarisation_of_plasmon_and_onset": "in the direction in which the crystal conducts best", "lowest_plasmon_eV": 12.8, "interband_onset_eV": null, "reflectance_percent": {"450 nm": 55, "550 nm": 56, "633 nm": 57, "650 nm": 57}, "permittivity_at_633_nm": {"ε1": -3.6, "ε2": 20}, "interband_ε2": {"0.5 eV": 48, "0.75 eV": 51, "1 eV": 33, "1.25 eV": 31, "1.5 eV": 25, "2 eV": 19, "3 eV": 11, "5 eV": 5.6}, "plasmonic_quality_−ε1/ε2_at_633_nm": 0.18, "colour_CIELAB": {"L*": 80, "a*": 1, "b*": 2, "C*": 2}, "sunlight_absorbed_by_an_opaque_piece_percent": 40, "daylight_through_a_10_nm_film_percent": 25, "width_of_hyperbolic_range_eV": 0.0, "absorption_of_a_small_sphere_in_water_um2_per_um3": {"400 to 700 nm": 18, "700 to 1350 nm": 5.3}, "mean_interband_ε2_from_800_to_2500_nm": 38}, "structure": {"cell": {"a": 5.505, "b": 4.211, "c": 7.131, "beta": 90.02}, "sites": [["Y", "1a", 0, 0, 0], ["Y", "1a", 0.2348, 0, 0.5148], ["Y", "1b", 0.5016, 0.5, 0.1438], ["Y", "1b", 0.7268, 0.5, 0.6473], ["Ni", "1a", 0.4869, 0, 0.8631], ["Ni", "1a", 0.7261, 0, 0.3685], ["Ni", "1b", 0.2466, 0.5, 0.7953], ["Pd", "1b", 0.0006, 0.5, 0.2881]], "relaxed_in": "r²SCAN", "starting_structure": "a calculated one from the Open Quantum Materials Database"}, "ground_state": {"method": "r²SCAN", "program": "dft", "energy_above_hull_meV_per_atom": 13, "magnetic_order": "none"}, "notes_on_the_results": {"notes": ["The free electrons' plasma energy is 3.48 eV (3.9 along b, 3.7 along c and 2.7 along a). The plasmon is given for light polarised in the direction in which the crystal conducts best. With the transitions between bands, the lowest plasmon lies at 12.80 eV, where that polarisation's ε₁ rises through zero and ε₂, with the free electrons' part, is 0.84.", "For light polarised in the direction in which the crystal conducts best, the ε₂ of the transitions between bands is already over 1 at 0.3 eV, the lowest energy that is looked at, so no onset is given. A clear window, in which it stays under 1 just above the plasmon, is looked for only where the plasmon lies under 5 eV.", "At 633 nm, depending on the polarisation, the reflectance runs from 56 to 60%, a contrast of 4 points.", "The absorption of a small sphere of it in water has no strong, clear peak between 0.5 and 5 eV, but rises to 90 μm² per μm³ by 5 eV. The sphere's plasmon needs ε₁ near −3.5 and a small ε₂.", "From 0.95 eV to 1.55 eV, ε₁ is negative for one polarisation and positive for another, and that is the widest of several such stretches. But to count as hyperbolic it has to be larger in size than ε₂ in both, and no such range is 0.05 eV wide. Within that stretch it comes nearest at 1.12 eV, where ε is −11 + 33i along b and 6.1 + 36i at 13° from a."]}, "run_times": {"this_property": ["r²SCAN single point with independent-particle optics (8 atoms, 336 k-points, 84-point k-mesh for the optics, 148 bands, k·p interpolation between the k-points): 2.2 min on 4 vCPUs (AMD EPYC)."]}}